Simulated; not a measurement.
{"formula": "TaFe2Pt", "space_group": "I-4m2", "property": "plasma frequency and Fermi velocity", "method": {"name": "r²SCAN", "program": "The DFT code and BoltzTraP2 26.3.1", "known_error": "In our tests on 28 metals, its plasma frequencies missed the measured ones by 13% in the median and were mostly too high, most of all in the magnets Fe and FeSn, at 1.7 and 2.6 times the measured."}, "notes": ["BoltzTraP2 interpolated the bands from 330 irreducible k-points. The sums over the Fermi surface are at 300 K, without spin–orbit coupling. The plasma frequency is Drude's, unscreened. All electrons are taken to have one mean free path λ, which isn't calculated. Correlations that make electrons heavier are left out.", "These are the figures of the magnetic order that is given, and can change much with that order.", "The remaining notes are on the crystal's structure and ground state.", "r²SCAN puts the magnetic metals Cr, Fe and Co too low in energy beside many of their compounds, so one that has been made can seem unstable, most of all where that element is among its competing phases.", "r²SCAN can give a metal moments that are too large, or that the real one lacks, and can choose the wrong order."], "structure": {"cell": {"a": 3.766, "c": 7.927}, "sites": [["Ta", "2a", 0, 0, 0], ["Fe", "2b", 0, 0, 0.5], ["Fe", "2c", 0, 0.5, 0.25], ["Pt", "2d", 0, 0.5, 0.75]], "relaxed_in": "r²SCAN", "starting_structure": "a calculated one from the Alexandria database"}, "values": {"plasma_frequency_eV": 4.36, "rms_fermi_velocity_1e5_m_per_s": 3.82, "resistivity_times_mean_free_path_1e-16_ohm_m2": 11.9, "lowest_plasma_frequency_eV": 4.05, "highest_plasma_frequency_eV": 4.51, "resistivity_times_mean_free_path_along_best_axis_1e-16_ohm_m2": 11.8, "resistivity_times_mean_free_path_along_worst_axis_1e-16_ohm_m2": 12.1, "spin_polarisation_of_current_percent": 1}, "ground_state": {"method": "r²SCAN", "program": "dft", "energy_above_hull_meV_per_atom": 55, "magnetic_order": "ferromagnetic"}, "notes_on_the_results": {"notes": ["The plasma frequency is 4.51 eV in the ab plane and 4.05 along c, with a root mean square of 4.36.", "The resistivity times λ is 11.8 × 10⁻¹⁶ Ω m² in the ab plane and 12.1 along c, with a harmonic mean of 11.9.", "The mean plasma frequency is 3.10 eV for the majority spin and 3.07 eV for the minority spin, which add in squares. In these sums the two spins have 0.16 and 0.55 states per eV and atom, with root-mean-square velocities of 5.76 and 3.05 × 10⁵ m/s. With one relaxation time, the current's spin polarisation is 1%, in favour of the majority spin."]}, "run_times": {"this_property": ["r²SCAN single point with band energies, 3 runs (4 atoms, 3,888 k-points, spin-polarised): from 22 s (bands at 330 k-points) to 32 s (bands at 114 k-points) on 16 vCPUs (Intel Xeon), summing to 79 s.", "BoltzTraP2, band interpolation and Boltzmann transport, 2 runs (4 atoms, 9 bands): 15 s (114 irreducible k-points) and 17 s (330 irreducible k-points) on 4 vCPUs (AMD EPYC).", "Together these used 23 vCPU-minutes."]}}